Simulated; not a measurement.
{"formula": "AgAu2F12", "space_group": "P-1", "property": "refractive index and optical absorption", "method": {"name": "r²SCAN+rVV10 by independent particles, moved to HSE06's gap, without excitons, local fields, phonons or spin–orbit coupling", "program": "dft", "known_error": "We have no test on magnets, and in our tests on 54 other crystals with direct gaps over 1.2 eV, it missed the refractive index measured below the gap by 3% on average."}, "notes": ["The onsets share the error of HSE06's gap. We have no test on such magnets, and in our tests on 44 magnetic insulators of 3d metals HSE06 missed the measured gap by 0.7 eV on average.", "The remaining notes are on the crystal's structure and ground state.", "Without a U, the gap in r²SCAN+rVV10 of a compound with moments on an open d shell can be several times too narrow.", "r²SCAN+rVV10 can choose the wrong magnetic order, or give one to a crystal that really has none."], "caution": "Some of these results are doubtful; see the notes after them.", "structure": {"cell": {"a": 5.028, "b": 5.385, "c": 8.363, "alpha": 75.94, "beta": 90.12, "gamma": 68.28}, "sites": [["Ag", "1a", 0, 0, 0], ["Au", "2i", 0.2489, 0.5201, 0.742], ["F", "2i", 0.1484, 0.2532, 0.2817], ["F", "2i", 0.1872, 0.2826, 0.6279], ["F", "2i", 0.2078, 0.2806, 0.9515], ["F", "2i", 0.2981, 0.7523, 0.5477], ["F", "2i", 0.317, 0.755, 0.8698], ["F", "2i", 0.3465, 0.7084, 0.2247]], "relaxed_in": "r²SCAN+rVV10", "starting_structure": "a guess, made by putting other elements into another crystal's structure, and relaxing or resizing it with learned potentials"}, "values": {"refractive_index_at_long_wavelengths": 1.94, "electronic_permittivity": 3.77, "refractive_index_at_589_nm": 2.07, "refractive_index_at_589_nm_by_polarisation": {"at 44° from a": 1.98, "at 53° from c": 2.09, "at 41° from b": 2.14}, "birefringence_at_long_wavelengths": 0.101, "birefringence_at_589_nm": 0.165, "abbe_number": null, "onset_of_direct_absorption_at_1_per_μm_eV": 2.46, "onset_above_band_gap_eV": 0.02, "onset_of_direct_absorption_at_10_per_μm_eV": 2.84, "direct_absorption_at_589_nm_per_μm": 0, "efficiency_of_an_ideal_solar_cell_0.5_μm_thick_by_direct_absorption_percent": 11.8}, "ground_state": {"method": "r²SCAN+rVV10", "program": "dft", "energy_above_hull_meV_per_atom": 0, "magnetic_order": "antiferromagnetic", "kind_of_order_is_decided_in_this_method": false}, "notes_on_the_results": {"notes": ["Every transition is moved up by 1.74 eV, which makes the least direct gap 2.46 eV, as in HSE06. The band gap in HSE06 is 2.44 eV, and without phonons nothing is absorbed between the two.", "The transition across r²SCAN+rVV10's least direct gap is forbidden or nearly so: its Kane energy 2|p|²/m is under 0.01 eV. No transition at that point up to 3.0 eV higher has a mean Kane energy of 1 eV.", "Some polarisation reaches 1 per μm at 2.46 eV, and at 2.70 eV all of them do, a spread of 0.24 eV. The first polarisation lies at 45° from c and the last at 31° from c, 69° apart. In between, the strongest absorption falls back to 1.1 per μm, at 2.62 eV.", "Up to 9 eV, the mean ε₂, smoothed, has peaks of 1.6 at 3.0 eV, 3.1 at 4.3 eV, 3.8 at 6.2 eV and 6.2 at 7.5 eV.", "The mean index rises by 0.0954 from 656 to 486 nm, for an Abbe number of 11.2, which doesn't count, since the crystal absorbs at or near those wavelengths.", "Sunlight (AM1.5G) offers 7.0 mA/cm² above the band gap of 2.44 eV, of which a film 500 nm thick on a mirror, with no reflection at its front, absorbs 6.0. With only the radiative loss of a perfect absorber with that gap, a film's efficiency would be 11.8%. That is as uncertain as the absorption near the edge.", "The shift exceeds the gap that it corrects, so the strength of the absorption near the edge is uncertain. Where that absorption is strong, the index is uncertain too, even at long wavelengths. In a magnet one shift for all transitions is crude, and those within an ion's own shell, which colour many such crystals, are missing. Local fields would lower the index and the absorption most for light polarised perpendicular to its layers. In our tests on four layered semiconductors, that index less the one within the layers was 0.2 to 0.6 too high, so a large birefringence may be half the real one, and a small one many times too small or of the wrong sign. If p, d or f levels of Au form a band edge, spin–orbit coupling mixes them, which can brighten a weak or forbidden transition, though not one that parity forbids, and can shrink the spread between polarisations.", "The remaining notes are on the crystal's structure and ground state.", "The magnetic order is undecided, since the lowest states are too close to rank with confidence.", "The gap depends on the order: in r²SCAN+rVV10 and on the same k-points, another state, with a net moment of 1.0 μB per formula unit, has a gap that is 0.06 eV narrower."]}, "run_times": {"this_property": ["HSE06 single point with band energies (30 atoms, 24 k-points, bands at 7 k-points, spin-polarised): 2.2 min on 16 vCPUs (AMD EPYC).", "r²SCAN+rVV10 single point with independent-particle optics, 2 runs (30 atoms, 112 k-points, spin-polarised): 94 s (1 k-point for the optics, 39 empty bands) and 29 min (88 empty bands) on 16 vCPUs (AMD EPYC).", "Together these used 8.7 vCPU-hours."]}}